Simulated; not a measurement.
{"formula": "YNiRhSi2", "space_group": "I-4m2", "property": "relaxed structure and formation energy", "method": {"name": "r²SCAN", "program": "dft", "known_error": "On magnetic metals in our tests, it missed measured formation enthalpies by 0.08 eV per atom and volumes by 2% on average. Its competing phases and elements may have used any of our builds. Put on one zero, their energies agreed within 0.13 meV per atom in nine of ten, but about one magnetic run in fifty ended in another state."}, "notes": ["A learned potential took the relaxation's first steps, and DFT finished it. No distortion of lower symmetry was looked for, except any that an order of spins or orbitals brings, so the crystal may be unstable against one.", "The hull is built from a list of measured and predicted phases of these elements, in the same method. Most of those were relaxed by a learned potential and then loosely by DFT, which in a few left the potential's cell as it was.", "In our tests the cohesive energies of 22 transition metals missed by 0.4 eV per atom on average, and a compound carries its elements' errors in proportion.", "The states at the Fermi level are averaged over about 0.1 eV.", "The formation energy is relative to hcp Y (ferromagnetic in r²SCAN, unlike the real metal; the moments lower that metal by about 40 meV per Y atom), ferromagnetic fcc Ni, fcc Rh and diamond Si.", "Our list of phases has no other structure of this formula, so none was compared."], "caution": "Some of these results are doubtful; see the notes after them.", "values": {"formation_energy_eV_per_atom": -0.994, "energy_above_hull_meV_per_atom": 39, "cohesive_energy_eV_per_atom": 5.7, "band_gap_eV": 0.0, "states_at_fermi_level_per_eV_per_atom": 0.45, "unenhanced_sommerfeld_coefficient_mJ_per_K2_per_mol_of_atoms": 1.07, "density_g_per_cm3": 6.55, "volume_Å3_per_atom": 15.56, "magnetic_order": "antiferromagnetic", "kind_of_order_is_decided_in_this_method": false, "net_moment_μB_per_formula_unit": 0.0, "dimensions_of_bonding": 3, "is_polar": false, "nearest_neighbours_Å": {"Ni–Si": 2.35, "Rh–Si": 2.35, "Y–Si": 3.05}, "neighbours": {"Y": "8 Si at 3.05 Å, 4 Ni at 3.17 Å and 4 Rh at 3.17 Å", "Ni": "4 Si at 2.35 Å, 4 Rh at 2.80 Å and 4 Y at 3.17 Å", "Rh": "4 Si at 2.35 Å, 4 Ni at 2.80 Å and 4 Y at 3.17 Å", "Si": "2 Ni at 2.35 Å, 2 Rh at 2.35 Å, 1 Si at 2.41 Å and 4 Y at 3.05 Å"}, "shortest_distances_of_other_pairs_Å": {"Y–Y": 3.97, "Ni–Ni": 3.97, "Rh–Rh": 3.97}, "lowest_mixture_of_other_formulas": [{"formula": "YNi2Si2", "space_group": "I4/mmm", "share_of_atoms": 0.5, "formation_energy_eV_per_atom": -0.873, "structure_is_from": "the Materials Project"}, {"formula": "YRh2Si2", "space_group": "I4/mmm", "share_of_atoms": 0.5, "formation_energy_eV_per_atom": -1.194, "structure_is_from": "the Materials Project"}], "energy_above_that_mixture_meV_per_atom": 39}, "structure": {"cell": {"a": 3.967, "c": 9.887}, "sites": [["Y", "2a", 0, 0, 0], ["Ni", "2c", 0, 0.5, 0.25], ["Rh", "2d", 0, 0.5, 0.75], ["Si", "4e", 0, 0, 0.3782]], "relaxed_in": "r²SCAN", "before_relaxation": {"source": "a calculated one from the Open Quantum Materials Database", "space_group": "I-4m2", "cell": {"a": 3.991, "c": 9.91}, "sites": [["Y", "2a", 0, 0, 0], ["Ni", "2c", 0, 0.5, 0.25], ["Rh", "2d", 0, 0.5, 0.75], ["Si", "4e", 0, 0, 0.3792]]}}, "notes_on_the_results": {"notes": ["The magnetic order is undecided, since the lowest states are too close to rank with confidence. DFT often gives a metal weak moments that the real one lacks, so this one's may not be real."]}, "run_times": {"relaxation_and_ground_state": ["The learned potential PET-OMat, first guess at the structure, which DFT may not use (5 atoms): 10 s on 4 vCPUs (AMD EPYC).", "r²SCAN single point, 9 runs: from 6 s (5 atoms, 400 k-points, light settings) to 22 s (10 atoms, 196 k-points, spin-polarised, light settings) on 4 vCPUs (AMD EPYC), summing to 2.2 min.", "r²SCAN single point, 3 runs (spin-polarised): from 23 s (20 atoms, 144 k-points, light settings) to 28 s (10 atoms, 288 k-points, light settings) on 16 vCPUs (AMD EPYC), summing to 76 s.", "r²SCAN relaxation (5 atoms, 512 k-points, spin-polarised, 6 steps): 32 s on 4 vCPUs (AMD EPYC).", "r²SCAN relaxation, 2 runs (spin-polarised, 4 steps): 15 s (5 atoms, 1,125 k-points) and 19 s (10 atoms, 256 k-points) on 16 vCPUs (AMD EPYC).", "r²SCAN single point with band energies (10 atoms, 600 k-points, bands at 252 k-points, spin-polarised): 44 s on 16 vCPUs (AMD EPYC).", "Together these used 53 vCPU-minutes."]}}